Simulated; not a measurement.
{"subject": "a clean grain boundary", "material": "TiO2 (rutile)", "boundary": "Σ5 (210)[001] symmetric tilt boundary", "method": "Plane-wave PAW DFT in our DFT code, at 0 K, without vibrations or spin–orbit coupling. The cell is a periodic bicrystal of 180 atoms, with two equivalent boundaries about 16 Å apart. r²SCAN relaxed its atoms (to 0.01 eV/Å, from a shaken start in place of the program's test for saddles) and its third vector, with the other two held at r²SCAN's bulk lattice. The boundary's energy is the bicrystal's excess over the perfect crystal, on the same k-points in the plane. The work of separation is the energy to part one boundary into two faces in 2 times its repeat, so it has no plastic work and no larger reconstruction. The faces are as the cut leaves them, and may keep part of the boundary. r²SCAN relaxed the faces on a coarser mesh, and their energy is on one as fine as the bicrystal's. The values in HSE06 and PBEsol are single points on r²SCAN's structures, scaled evenly to each method's own bulk volume. The bicrystal's mesh has 7 k-points (5 in HSE06), a Gaussian smearing of 0.01 eV is extrapolated to none, and the smooth cutoff's middle is 540 eV in r²SCAN, 510 eV in HSE06 and 510 eV in PBEsol. The search for lower electronic states was on for these energies.", "search": "Potentials only proposed the structures. 3,081 trials, many with annealing, varied the grains' slide and the boundary's number of atoms, in repeats of up to 2 coincidence cells, at the crystal's own composition. Most ran on the learned potential NEP89, and the learned potential PET-MAD ranked the best. The first two searches, which were independent, ended on the same energy. r²SCAN relaxed 5 candidates, and this is the lowest that ended soundly, or the simplest within 0.003 J/m² plus 0.7% of it. The cut is the weakest that the potential found among 104 flat and wavy ones.", "lab_check": "Too few measurements could be compared to pass or fail our energies of oxides' boundaries. The mean error of r²SCAN was 0.83 J/m² for 2 loosely measured polycrystals, MgO and Al₂O₃ (45% of their size). Two or three ordered boundaries stood for each.", "our_tests": "These are of samples from all our crystals. Of 62 boundaries searched again, about three times as long and from other seeds, 4 fell by 3 to 5% in energy and no other by over 1%. In 30, grains 1.7 times as thick changed the energy by 1.3% on average (at most 6.5%), and the excess volume by 0.03 Å (10% of its mean). Relaxing 13 again, with no symmetry and the program's own tolerances and test for saddles, left 12 within 0.5%, while one grain of the other transformed. On six, VASP's r²SCAN was within 3% of our DFT code's in the work of separation, and in the energy within 4%, or 0.003 J/m² for a twin of 0.02.", "doubts": ["Its work of separation is an upper bound, as a larger repeat or a further search may find a weaker cut.", "Some of these results are doubtful; see the notes after them."], "geometry": {"relation": "The upper grain is the lower one turned by 180° about the boundary's normal.", "disorientation_deg": 36.9, "lower_grain's_directions": {"x": "[001]", "y": "[1-20]"}, "r²SCAN_lattice_constants_A": [4.596, 4.596, 2.953], "in_series": ["symmetric tilt about [001], at 53.1° (the tilt angle, which is 0° on (100))", "twins by 180° about the boundary's normal"]}, "boundary_energy_J_m2": {"r²SCAN": 0.793, "HSE06": 0.798, "PBEsol": 0.693}, "work_of_separation_J_m2": {"r²SCAN": 1.15, "HSE06": 0.84, "PBEsol": 1.0}, "agreement": "The methods agree on the sign of the boundary's energy, and span 13% of r²SCAN's value. The methods agree on the sign of the work of separation, and span 27% of r²SCAN's value.", "r²SCAN_plain_faces": {"about": "r²SCAN relaxed the perfect crystal's slab, 14 Å thick or more and in its smallest repeat, at the flat cut on this plane that the potential found weakest. Where the grains' planes differ, it's the mean of their two slabs. Those faces may be polar, and then lie far above the reconstructed ones that a real crystal would have. The work to those faces is the work of that cleaving less the boundary's energy.", "work_of_cleaving_the_perfect_crystal_J_m2": 1.98, "work_of_separation_to_those_faces_J_m2": 1.19}, "r²SCAN_form": {"about": "A bond joins unlike atoms within 2.48 Å, so any between like atoms go uncounted. An atom is disturbed if its nearest shells, of twelve or more atoms, lie, as a root mean square, over a tenth of the shortest bond from their places in either grain. A hole's radius is the distance from its middle to the nearest nucleus. Counts are for one boundary.", "excess_volume_A3_per_A2": 0.22, "repeat_in_coincidence_cells": 2, "repeat's_area_A2": 60.7, "the_boundary's_plane_is": "no mirror or glide plane", "disturbed_atoms_per_nm2": 59.3, "net_bonds_missing_per_nm2": 0.0, "bonds_cut_in_separation_per_nm2": 13.2, "shortest_distances_A": {"bicrystal": {"O–O": 2.48, "O–Ti": 1.81, "Ti–Ti": 2.83}, "bulk": {"O–O": 2.54, "O–Ti": 1.95, "Ti–Ti": 2.95}}, "roomiest_hole's_radius_A": {"bicrystal": 2.06, "bulk": 1.82}}, "r²SCAN_sites": {"about": "The 12 most disturbed of the boundary's unlike sites, and then the bulk's.", "columns": ["element", "height_over_the_boundary_A", "in_each_repeat", "bonds", "shortest_bond_A", "mean_bond_A", "voronoi_volume_A3", "bader_charge_e"], "rows": [["O", -0.08, 1, 3, 1.93, 1.95, 11.2, -1.16], ["O", 0.08, 1, 3, 1.93, 1.95, 11.2, -1.16], ["O", -0.07, 1, 3, 1.85, 2.0, 11.6, -1.13], ["O", 0.07, 1, 3, 1.86, 1.99, 11.5, -1.13], ["Ti", 0.28, 1, 6, 1.84, 1.98, 7.9, 2.32], ["Ti", -0.26, 1, 6, 1.85, 1.97, 7.9, 2.32], ["O", -0.02, 1, 3, 1.84, 1.99, 12.6, -1.17], ["O", 0.02, 1, 3, 1.84, 1.99, 12.6, -1.17], ["O", -0.1, 1, 3, 1.84, 2.02, 13.0, -1.18], ["O", 0.13, 1, 3, 1.85, 2.01, 13.0, -1.18], ["Ti", 1.12, 1, 6, 1.84, 2.0, 8.3, 2.31], ["Ti", -1.11, 1, 6, 1.84, 2.0, 8.2, 2.31], ["Ti", "bulk", null, 6, 1.95, 1.96, 7.6, 2.38], ["O", "bulk", null, 3, 1.95, 1.96, 11.8, -1.19]]}, "band_edges_eV": {"about": "The bicrystal's levels are of its sampled k-points alone, which can miss their extremes by tenths of an eV, and a level within about 0.05 eV of an edge can't be told from it. The grains' edges are the perfect crystal's, aligned by the potentials at the atoms in their middles, and where the grains differ, the edge nearer to midgap is taken, and their offset alone narrows the cell's gap. A level beyond its edge, or a gap wider than the crystal's, comes from that sampling or the thin grains, and means only that no level was found in the gap there.", "r²SCAN": {"gap": 2.3, "the_perfect_crystal's_gap": 2.22, "highest_filled_level_over_the_valence_edge": -0.1, "lowest_empty_level_over_the_conduction_edge": 0.0}, "HSE06": {"gap": 3.49, "the_perfect_crystal's_gap": 3.41, "highest_filled_level_over_the_valence_edge": -0.11, "lowest_empty_level_over_the_conduction_edge": 0.0}, "PBEsol": {"gap": 1.96, "the_perfect_crystal's_gap": 1.86, "highest_filled_level_over_the_valence_edge": -0.1, "lowest_empty_level_over_the_conduction_edge": 0.02}}, "r²SCAN_other_forms": [{"repeat_in_coincidence_cells": 2, "boundary_energy_J_m2": 0.8, "excess_volume_A3_per_A2": 0.22}, {"repeat_in_coincidence_cells": 2, "boundary_energy_J_m2": 0.91, "excess_volume_A3_per_A2": 0.57}], "r²SCAN_structure": {"about": "The relaxed bicrystal, in Cartesian Å. One boundary lies at z = 15.63, and the other at about 1.", "cell": [[5.906, 0.0, 0.0], [2.953, 10.278, 0.0], [0.002, 4.092, 31.267]], "atoms": ["Ti 2.91 2.16 0.07", "Ti 7.20 9.29 0.75", "O 4.55 5.50 0.90", "O 4.56 2.64 0.95", "O 1.33 2.58 0.95", "O 7.26 5.33 1.00", "O 5.77 0.19 1.05", "O 2.81 7.71 1.10", "O 6.04 7.78 1.11", "O 3.06 0.37 1.13", "Ti 5.75 4.14 1.29", "Ti 4.39 7.30 1.99", "Ti 7.40 6.77 2.14", "O 7.36 9.08 2.78", "O 4.43 9.04 2.82", "O 5.89 3.63 3.09", "O 2.96 3.52 3.14", "Ti 2.96 10.25 3.21", "Ti 5.90 10.33 3.24", "O 5.88 6.55 3.28", "O 3.02 6.57 3.29", "O 1.45 1.23 3.44", "O 4.45 1.23 3.50", "Ti 1.53 3.13 4.18", "Ti 4.36 3.10 4.22", "O 1.48 4.94 4.90", "O 4.43 4.92 4.95", "O 2.95 9.70 5.02", "O 5.90 9.72 5.03", "Ti 5.90 6.15 5.20", "Ti 2.96 6.18 5.24", "O 5.92 2.61 5.44", "O 2.94 2.60 5.45", "O 7.38 7.39 5.56", "O 4.44 7.39 5.57", "Ti 7.39 9.24 6.28", "Ti 4.42 9.26 6.30", "O 7.38 11.10 6.95", "O 4.43 11.10 6.95", "O 2.95 5.57 7.13", "O 5.91 5.56 7.13", "Ti 5.91 2.08 7.21", "Ti 2.95 2.05 7.32", "O 2.95 8.82 7.41", "O 5.91 8.82 7.42", "O 4.42 3.25 7.70", "O 1.48 3.25 7.70", "Ti 4.43 5.14 8.33", "Ti 1.48 5.14 8.33", "O 7.38 7.03 8.96", "O 4.43 7.03 8.97", "O 2.95 1.46 9.24", "O 5.91 1.45 9.25", "Ti 5.91 8.22 9.35", "Ti 2.95 8.20 9.46", "O 2.95 4.72 9.53", "O 5.91 4.71 9.53", "O 7.38 9.46 9.71", "O 4.43 9.46 9.72", "Ti 7.39 11.30 10.37", "Ti 4.42 11.31 10.38", "O 4.42 2.89 11.09", "O 1.48 2.89 11.11", "O 5.92 7.68 11.21", "O 2.94 7.67 11.22", "Ti 5.90 4.10 11.42", "Ti 2.96 4.13 11.46", "O 5.91 10.84 11.63", "O 2.96 10.86 11.64", "O 4.43 5.36 11.71", "O 1.47 5.34 11.76", "Ti 4.50 7.18 12.44", "Ti 7.33 7.15 12.48", "O 4.41 9.05 13.16", "O 7.41 9.05 13.22", "O 5.84 3.71 13.37", "O 2.98 3.73 13.38", "Ti 5.91 10.23 13.42", "Ti 2.94 10.31 13.45", "O 5.90 6.76 13.52", "O 2.97 6.65 13.57", "O 7.38 11.52 13.84", "O 4.45 11.47 13.88", "Ti 1.46 3.51 14.53", "Ti 4.47 2.98 14.67", "Ti 3.11 6.14 15.37", "O 5.80 9.91 15.53", "O 2.82 2.50 15.56", "O 6.04 2.57 15.56", "O 3.09 10.09 15.61", "O 1.60 4.95 15.66", "O 1.62 7.69 15.71", "O 4.30 7.63 15.71", "O 4.31 4.78 15.76", "Ti 4.61 11.26 15.91", "Ti 5.95 8.12 16.59", "Ti 2.95 8.65 16.75", "O 2.97 6.34 17.39", "O 5.91 6.38 17.43", "O 4.45 11.79 17.69", "O 7.37 11.90 17.75", "Ti 4.43 5.06 17.80", "Ti 1.46 5.17 17.83", "O 4.47 8.86 17.88", "O 7.32 8.84 17.89", "O 5.94 3.91 18.05", "O 2.94 3.91 18.11", "Ti 2.90 12.28 18.80", "Ti 5.98 12.31 18.85", "O 2.95 10.47 19.50", "O 5.91 10.48 19.55", "O 1.48 5.72 19.64", "O 4.43 5.71 19.66", "Ti 7.37 9.21 19.83", "Ti 4.44 9.27 19.83", "O 4.42 12.80 20.05", "O 7.40 12.81 20.06", "O 2.95 8.01 20.16", "O 5.90 8.02 20.17", "Ti 2.97 6.16 20.87", "Ti 5.90 6.14 20.90", "O 2.96 4.32 21.54", "O 5.91 4.32 21.54", "O 4.42 9.83 21.73", "O 7.39 9.83 21.73", "Ti 1.48 3.06 21.83", "Ti 4.43 3.09 21.96", "O 1.48 6.60 22.05", "O 4.43 6.60 22.05", "O 5.91 12.15 22.30", "O 2.95 12.16 22.31", "Ti 2.95 10.27 22.92", "Ti 5.93 10.27 22.93", "O 5.90 8.39 23.58", "O 2.96 8.39 23.59", "O 4.43 3.70 23.81", "O 1.48 3.70 23.82", "Ti 1.48 7.18 23.96", "Ti 4.43 7.18 23.96", "O 7.38 10.67 24.11", "O 4.43 10.67 24.12", "O 5.91 5.98 24.34", "O 2.96 5.98 24.34", "Ti 2.93 4.10 25.00", "Ti 5.91 4.10 25.01", "O 2.96 12.49 25.62", "O 5.90 12.49 25.63", "O 1.48 7.77 25.88", "O 4.43 7.77 25.88", "Ti 4.43 11.28 25.97", "Ti 7.38 11.31 26.10", "O 4.44 4.54 26.20", "O 1.47 4.54 26.20", "O 2.96 10.05 26.38", "O 5.90 10.05 26.39", "Ti 2.96 8.23 27.03", "Ti 5.89 8.21 27.06", "O 2.96 6.35 27.76", "O 5.91 6.35 27.77", "O 4.41 11.84 27.87", "O 7.39 11.84 27.88", "Ti 4.42 5.10 28.10", "Ti 1.49 5.16 28.10", "O 4.43 8.66 28.27", "O 1.48 8.64 28.29", "O 2.95 3.89 28.38", "O 5.91 3.90 28.43", "Ti 5.84 12.33 29.08", "Ti 3.01 12.37 29.12", "O 5.92 10.45 29.82", "O 2.93 10.46 29.87", "O 1.54 5.53 30.04", "O 4.40 5.51 30.05", "Ti 7.40 9.19 30.10", "Ti 4.43 9.30 30.12", "O 4.44 12.74 30.18", "O 7.37 12.86 30.23", "O 2.95 7.99 30.50", "O 5.89 8.03 30.53", "Ti 5.92 5.71 31.18"]}, "notes_on_the_results": {"doubts": ["In our r²SCAN runs a stack of (101) twins, which is the α-PbO₂ structure, lies below rutile, so a boundary can gain by growing it.", "Few or none of the search's random starts led straight to this form, so a lower one may well exist."]}, "run_times": ["search for the boundary's low forms, on the learned potential NEP89 (in LAMMPS) and the learned potential PET-MAD, 4 runs: 919 to 1,310 s each on 16 vCPUs (Intel Xeon).", "r²SCAN relaxation of the bulk, in our DFT code (6 atoms): 9 s on 16 vCPUs (AMD EPYC).", "r²SCAN relaxation of one form of the boundary, with single points of it and of the perfect crystal, in our DFT code, 5 runs (96 to 192 atoms): 92 to 468 s each on 16 vCPUs (AMD EPYC, Intel Xeon).", "r²SCAN single points of the bicrystal and the perfect crystal, in our DFT code (180 atoms): 222 s on 32 vCPUs (AMD EPYC).", "search for the weakest cut, on the learned potential PET-MAD, 2 runs (180 to 360 atoms): 288 to 433 s each on 16 vCPUs (AMD EPYC, Intel Xeon).", "r²SCAN relaxation and single point of the cleaved cell, in our DFT code (180 atoms): 1,014 s on 32 vCPUs (Intel Xeon).", "r²SCAN relaxation and single point of the cleaved cell, in our DFT code, 2 runs (42 to 360 atoms): 23 to 66 s each on one H100.", "HSE06 relaxation of the bulk, in our DFT code (6 atoms): 50 s on 16 vCPUs (AMD EPYC).", "HSE06 single points of the bicrystal and the perfect crystal, in our DFT code (180 atoms): 97 s on one H100.", "HSE06 single point of the cleaved cell, in our DFT code (360 atoms): 244 s on one H100.", "PBEsol relaxation of the bulk, in our DFT code (6 atoms): 7 s on 16 vCPUs (AMD EPYC).", "PBEsol single points of the bicrystal and the perfect crystal, in our DFT code (180 atoms): 221 s on 16 vCPUs (Intel Xeon).", "PBEsol single point of the cleaved cell, in our DFT code (360 atoms): 25 s on one H100.", "r²SCAN single points of the bicrystal and the perfect crystal, in our DFT code, 2 runs (180 to 192 atoms): 24 to 29 s each on one H100.", "search for the perfect crystal's weakest flat cut, on the learned potential PET-MAD (42 atoms): 92 s on 8 vCPUs (AMD EPYC)."]}